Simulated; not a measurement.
{"formula": "Li2SiF6", "space_group": "P4_2/mnm", "property": "band gap", "method": {"name": "HSE06, without phonons or spin–orbit coupling, but for the values that name the coupling", "program": "dft"}, "structure": {"cell": {"a": 4.466, "c": 8.534}, "sites": [["Li", "4e", 0, 0, 0.3385], ["Si", "2a", 0, 0, 0], ["F", "4f", 0.269, 0.269, 0], ["F", "8j", 0.3148, 0.3148, 0.3563]], "relaxed_in": "r²SCAN", "starting_structure": "a guess, made by putting other elements into another crystal's structure, and relaxing or resizing it with learned potentials"}, "values": {"band_gap_eV": 10.82, "gap_type": "direct", "valence_top_at": "Γ", "conduction_bottom_at": "Γ", "least_direct_gap_eV": 10.82, "band_gap_with_spin_orbit_eV": 10.82}, "ground_state": {"method": "r²SCAN", "program": "dft", "energy_above_hull_meV_per_atom": 0, "band_gap_eV": 9.37, "magnetic_order": "none"}, "notes_on_the_results": {"notes": ["Spin–orbit coupling doesn't change the gap in r²SCAN on this structure, and so is taken not to change HSE06's."], "on_the_method": {"known_error": "In our tests on 19 halides to which it gave over 6 eV, HSE06 was 2 eV narrower than the measured gap on average."}}, "run_times": {"this_property": ["HSE06 single point with band energies (18 atoms, 75 k-points, bands at 6 k-points): 13 s on 16 vCPUs (Intel Xeon).", "r²SCAN+SOC single point with band energies (18 atoms, 75 k-points, with a search for the band edges over many further k-points): 4 s on 16 vCPUs (AMD EPYC).", "Together these used 4.5 vCPU-minutes.", "Of these, the runs added for a study of the band edges with spin–orbit coupling (methods run: r²SCAN+SOC) used 64 vCPU-seconds.", "A calculation may also rest on runs that weren't added for it."]}}